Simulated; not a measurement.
{"formula": "RbGaS2", "space_group": "C2/c", "property": "spin–orbit splittings at the band edges", "method": {"name": "r²SCAN with spin–orbit coupling", "program": "dft", "known_error": "In our tests on 11 semiconductors with no atom heavier than tellurium, r²SCAN's split-off energies were typically 5% under the measured ones (in Carrier and Wei, arXiv:cond-mat/0403409), while its gaps are usually too narrow, and its spin splittings have had only one test against measurement (Sakano et al., arXiv:1205.3005)."}, "notes": ["The bands, and so the gap, were made self-consistent with spin–orbit coupling, with no atom moved.", "The crystal has an inversion, which with time reversal keeps every level twofold, so no band's spins are split.", "The remaining notes are on the crystal's structure and ground state.", "The gap in r²SCAN+rVV10 is typically 20 to 30% too narrow, by our tests."], "caution": "The crystal's structure or ground state is in some doubt; see the notes after the results.", "structure": {"cell": {"a": 10.458, "b": 10.457, "c": 15.39, "beta": 99.79}, "sites": [["Rb", "8f", 0.0366, 0.1872, 0.394], ["Rb", "8f", 0.2142, 0.4381, 0.106], ["Ga", "8f", 0.1029, 0.1891, 0.6673], ["Ga", "8f", 0.1441, 0.436, 0.833], ["S", "4e", 0, 0.4325, 0.25], ["S", "4e", 0, 0.9425, 0.25], ["S", "8f", 0.0433, 0.3126, 0.9248], ["S", "8f", 0.2072, 0.0628, 0.5785], ["S", "8f", 0.2449, 0.1876, 0.2496]], "relaxed_in": "r²SCAN+rVV10", "starting_structure": "a measured one from the Crystallography Open Database"}, "values": {"r²SCAN_gap_without_the_coupling_eV": 3.23, "r²SCAN_gap_with_the_coupling_eV": 3.23, "valence_top_at": "Γ", "conduction_bottom_at": "Γ", "valence_spin_splitting_meV": 0, "valence_spin_splitting_coefficient_α_eV_Å": 0, "conduction_spin_splitting_meV": 0, "conduction_spin_splitting_coefficient_α_eV_Å": 0}, "ground_state": {"method": "r²SCAN+rVV10", "program": "dft", "energy_above_hull_meV_per_atom": 0, "magnetic_order": "none"}, "notes_on_the_results": {"notes": ["Without the coupling, neither edge is a threefold level that lies clear of the other bands, so no split-off energy is given.", "The remaining notes are on the crystal's structure and ground state.", "Learned potentials relaxed some other structures of this formula and put them higher, and DFT didn't calculate them, so one may still be lower."]}, "run_times": {"this_property": ["r²SCAN single point (32 atoms, 16 k-points): 18 s on 4 vCPUs (AMD EPYC).", "r²SCAN single point (32 atoms, 48 k-points): 19 s on 16 vCPUs (AMD EPYC).", "r²SCAN single point with band energies, 2 runs (32 atoms, 16 k-points): 12 s (bands at 10 k-points) and 29 s (bands at 51 k-points) on 16 vCPUs (AMD EPYC).", "r²SCAN+SOC single point with band energies (32 atoms, 16 k-points, with a search for the band edges over many further k-points): 28 s on 16 vCPUs (AMD EPYC).", "Together these used 25 vCPU-minutes."]}}